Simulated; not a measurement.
{"formula": "Ca2CuAuP2", "space_group": "P-6m2", "property": "optical response and colour of a metal", "method": {"name": "r²SCAN", "program": "dft", "known_error": "In our tests on 21 metals, its reflectance near 633 nm missed the measured one by 4 percentage points in the median, but by 19 to 28 in copper, TiN and AuAl₂, and in an earlier test by 38 in VN."}, "notes": ["The spectrum is that of independent particles, without local fields or spin–orbit coupling. The free electrons' damping isn't calculated, but taken as 0.1 eV. The transitions between bands are smeared by 0.1 eV, and their lifetimes, which would smooth peaks and dips, are left out.", "A reflectance is a flat surface's at normal incidence, and the colour is that of its mirror reflection in daylight. They and ε are means over polarisations. The film is free-standing and has that mean ε, and the sunlight is AM1.5G. The sphere is far smaller than the wavelength, and a value for a range is a mean over photon energy."], "caution": "Some of these results are doubtful; see the notes after them.", "values": {"unscreened_plasma_energy_of_free_electrons_eV": null, "polarisation_of_plasmon_and_onset": "none, as they are those of the mean ε", "lowest_plasmon_eV": null, "interband_onset_eV": null, "reflectance_percent": {"450 nm": 44, "550 nm": 48, "633 nm": 47, "650 nm": 46}, "permittivity_at_633_nm": {"ε1": 24, "ε2": 13}, "interband_ε2": {"0.5 eV": 7.3, "0.75 eV": 3.0, "1 eV": 3.2, "1.25 eV": 2.7, "1.5 eV": 2.5, "2 eV": 15, "3 eV": 17, "5 eV": 7.3}, "colour_CIELAB": {"L*": 74, "a*": 0, "b*": 3, "C*": 3}, "sunlight_absorbed_by_an_opaque_piece_percent": 61, "daylight_through_a_10_nm_film_percent": 23, "width_of_hyperbolic_range_eV": 0.0, "absorption_of_a_small_sphere_in_water_um2_per_um3": {"400 to 700 nm": 10, "700 to 1350 nm": 1.2}, "mean_interband_ε2_from_800_to_2500_nm": 3.2}, "structure": {"cell": {"a": 4.152, "c": 7.914}, "sites": [["Ca", "2g", 0, 0, 0.2454], ["Cu", "1c", "1/3", "2/3", 0], ["Au", "1f", "2/3", "1/3", 0.5], ["P", "1d", "1/3", "2/3", 0.5], ["P", "1e", "2/3", "1/3", 0]], "relaxed_in": "r²SCAN", "starting_structure": "a calculated one from the Open Quantum Materials Database"}, "ground_state": {"method": "r²SCAN", "program": "dft", "energy_above_hull_meV_per_atom": 28, "magnetic_order": "none"}, "notes_on_the_results": {"notes": ["In this method it is a semimetal, whose few free carriers depend on how the Fermi level is smeared. Their plasma energy comes out about 1.1 eV (1.3 across c and 0.6 along c), which is too rough to count as a value, and the plasmon gets none either.", "Up to 8 eV, the mean ε₂ of the transitions between bands has local peaks of 19 at 2.2 eV, 9.1 at 4.1 eV and 6.8 at 6.3 eV. It is already over 1 at 0.3 eV, the lowest energy that is looked at, so no onset is given.", "At 633 nm, depending on the polarisation, it reflects 46% across c and 50% along c, a contrast of 4 points.", "The absorption of a small sphere of it in water has no strong, clear peak between 0.5 and 5 eV, but rises to 55 μm² per μm³ by 5 eV. The sphere's plasmon needs ε₁ near −3.5 and a small ε₂.", "From 5.30 eV to 6.43 eV, ε₁ is negative for one polarisation and positive for another, and that is the widest of several such stretches. But to count as hyperbolic it has to be larger in size than ε₂ in both, and no such range is 0.05 eV wide. Within that stretch it comes nearest at 5.60 eV, where ε is −1.4 + 7.0i across c and 2.5 + 5.0i along c."]}, "run_times": {"this_property": ["r²SCAN single point with independent-particle optics (6 atoms, 726 k-points, 79 bands, k·p interpolation between the k-points): 66 s on 4 vCPUs (AMD EPYC)."]}}